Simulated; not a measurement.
{"formula": "BeZnSi2P4", "space_group": "I-4", "property": "point defect", "of": {"defect": "Li on Zn's site"}, "method": {"name": "HSE06 supercell at one k-point, with the atoms held where r²SCAN left them after a search in PBEsol, and corrected for its size", "program": "VASP 6.6.1, with our DFT code for the band gap and the permittivities, and pydefect 0.10.1 for the correction", "known_error": "Only two deep acceptors' levels were checked, which were 0.06 and 0.13 eV deeper than measured."}, "notes": ["Charges from +1 to −1 were calculated, in a supercell of 48 atoms whose images lie 9.8 Å apart. There, at one mean-value k-point, away from Γ, VASP relaxed eight defect structures with PBEsol, and then, with r²SCAN, the best at each charge that the defect held. A relaxation stops, often at its first step in the second functional, once it is predicted to gain under 4 meV more in the first or 8 meV in the second, and that gain is counted. One that runs out of steps may have up to 50 meV left. The size correction (after Kumagai and Oba) uses a static permittivity of 10.5 to 10.8 by axis.", "Only the nearest neighbours are listed, so longer bonds may be left out.", "A shallow level's depth isn't the hybrid's own, since the model takes its mass and permittivity from the study in r²SCAN.", "The remaining notes are on the crystal's structure and ground state.", "The gap in r²SCAN is typically 20 to 30% too narrow, by our tests."], "caution": "Some of these results are doubtful; see the notes after them.", "structure": {"cell": {"a": 5.242, "c": 10.356}, "sites": [["Be", "2a", 0, 0, 0], ["Zn", "2c", 0, 0.5, 0.25], ["Si", "2b", 0, 0, 0.5], ["Si", "2d", 0, 0.5, 0.75], ["P", "8g", 0.2372, 0.2519, 0.8803]], "relaxed_in": "r²SCAN", "starting_structure": "a calculated one from the Open Quantum Materials Database"}, "values": {"host_band_gap_eV": 1.97, "stable_charges": [0, -1], "transition_levels": [{"charges": "0/-1", "above_valence_band_eV": 0.07, "below_conduction_band_eV": 1.9, "kind": "shallow acceptor"}]}, "ground_state": {"method": "r²SCAN", "program": "our DFT code", "energy_above_hull_meV_per_atom": 10, "magnetic_order": "none"}, "notes_on_the_results": {"notes": ["VASP then ran HSE06 on two of the defect's structures and on the perfect cell, with the atoms held. Those are the states that were stable in r²SCAN or might become so, and the hybrid hasn't tested any other charge. The valence-band top is the perfect cell's highest level, moved by r²SCAN's step from its k-point to the true top, and the gap of 2.0 eV is HSE06's by our DFT code.", "As the Fermi level rises through the gap, the defect's charge goes from 0 to −1. (0/−1) is shallow: no deeper state of its hole was found, and a hydrogen-like model with a calculated band mass of 0.57 free-electron masses binds it by roughly 0.069 eV. No positive state was found to be stable in the gap.", "Counting from the valence-band top, the study from r²SCAN's energies, in the same gap, has (0/−1) shallow, about 0.069 eV from the valence-band top by a hydrogen-like model.", "At a charge of −1, it has 4 P at 2.35 Å, where Zn had 4 P at 2.34 Å.", "In HSE06 some of the charge is in a band at a charge of 0, so that state is left out.", "These further numbers aren't settled. A state at a charge of 0 isn't counted, since some of the charge is in a band. If it is counted, then by HSE06's own states, at 0 and −1, (0/−1) lies 0.29 eV above the valence-band top. The energy of so spread a hole depends on the cell. At its one k-point, the perfect crystal's highest filled level lies 0.16 eV below the valence-band top, and the hole gains up to 0.15 eV by exchange with itself."]}, "run_times": {"this_property": ["Our DFT code, r²SCAN single point (8 atoms, 75 k-points): 6 s on 4 vCPUs (AMD EPYC).", "Our DFT code, HSE06 single point with band energies (8 atoms, 75 k-points, bands at 4 k-points): 61 s on 16 vCPUs (AMD EPYC).", "Our DFT code, r²SCAN single point with band energies (8 atoms, 128 k-points, bands at 4 k-points): 9 s on 4 vCPUs (AMD EPYC).", "Our DFT code, r²SCAN DFPT Γ-point phonons, permittivity and Born charges with their ground state (8 atoms, 5×5×5 k-mesh, further k-points of its own for the field's response): 15 s on 16 vCPUs (AMD EPYC).", "pydefect, finite-size charge corrections, 8 runs: 2 s each on 4 vCPUs (AMD EPYC), summing to 16 s.", "Its runs, timed or not, include those on the perfect crystal, and the semilocal search for the defect's structures."]}}